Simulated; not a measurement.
{"material": "amorphous SiO₂/largely crystalline HfO₂ with an oxide layer of 75% Y and 25% Li", "family": "dipole layers between amorphous silica and largely crystalline hafnia", "design": {"dopant": "Li", "codopant": "Y", "share": 75}, "added_cations_1e14_per_cm2": {"Li": 1.81, "Y": 5.44}, "method": "Learned potentials made this structure. NEP89 quenched the two films, and PET-MAD relaxed them, and then, with every mass set to 25 u, melted the middle of the stack at 5000 K, held it at 3200 K for 4.5 ps, cooled it to 1400 K in 9 ps and then to 100 K, and relaxed it. r²SCAN at 500 eV (PAW, Γ point, dipole correction) then relaxed it for up to 12 steps, towards 0.12 eV/Å. Atoms tagged 0 stayed where the potentials put them, and those tagged 2 moved as one body. The undoped stacks' and crystalline oxides' values were calculated beforehand in the DFT code, with the same PAW files. A threshold shift is the vacuum step of a blank, which is the same stack with a layer of HfO₂, less this stack's.", "check_against_measurements": "This method missed its check: for six elements, differences between mean shifts were 0.32 V off, where 0.25 was allowed and predicting no change gives 0.44. That supports a large change's direction, and not its size. The other quantities are unchecked. No measured shift was compared for Li. Measured with Y alone, in other stacks: −0.14 V for 0.1 nm of its oxide, and −0.22 V for 0.7 nm (Zheng et al., IEEE Transactions on Electron Devices, 2022).", "limits": "There is no silicon channel, gate metal or fixed charge, and the layer was put at the interface by hand. The potentials have no explicit long-range electrostatics. PET-MAD's energies favour large dipoles more than r²SCAN's do, so it probably exaggerates differences between layers. The slab's free faces can set its gap. The melt's height is fixed by an assumed volume for each oxide, which the added thickness mostly repeats.", "note": "This is one small glass. Its step scatters from glass to glass by 0.6 to 1.2 V, depending on the layer, so only the mean of many is a prediction. A state's shares are as the DFT code divides it among the atoms, and another division would give other shares.", "zero_of_the_shifts": "The blank only adds HfO₂ to HfO₂, which should shift nothing, yet its vacuum step lies 0.26 ± 0.05 V from that of the stack with no layer, for an unknown cause. So the zero of these shifts is unsure by about that much, and those from the blank were mostly more negative than the measured ones.", "threshold_shift_of_all_cells_V": {"mean": -0.529, "standard_error": 0.073, "cells": 128, "mean_from_the_stack_with_no_layer": -0.265}, "r2SCAN": {"vacuum_step_hafnia_less_silica_eV": -0.257, "slab_gap_eV": 4.29, "highest_filled_state_shares": {"O": 0.95, "Si": 0.0, "Hf": 0.03, "Y": 0.01, "Li": 0.0}, "lowest_empty_state_shares": {"O": 0.67, "Si": 0.26, "Hf": 0.03, "Y": 0.03, "Li": 0.01}, "threshold_shift_V": -1.42, "largest_force_left_eV_per_angstrom": 0.08, "dopants": {"Li": {"effective_coordination_number": 2.85, "oxygen_bond_angstrom": 1.988, "share_of_its_oxygens_on_Si": 0.5, "share_of_its_oxygens_on_Hf": 0.5}, "Y": {"effective_coordination_number": 4.97, "oxygen_bond_angstrom": 2.251, "share_of_its_oxygens_on_Si": 0.59, "share_of_its_oxygens_on_Hf": 0.59}}, "Si_O_Si_bridges": 39, "oxygens_on_one_Si": 18, "O_O_bonds": 0}, "structure_from_the_learned_potentials": {"cell_angstrom": [10.5, 10.5, 29.0], "elements": "O O O O Si O O Si Si Si O O Si O O O O Si Si O O O O O Si Si O Si O O O O O Si Si Si O Si Si Si Si O O O O O O Si O O O O O O O O O O Si Si Si O O Si O O Si O O O Si O O O Hf O O Hf O O O Hf O O Hf O Hf Hf O O O O Hf Hf Hf O O O Hf Hf O O O O O O O Hf Hf Hf Hf O O Hf Hf O O O O Hf O O Hf Hf O Hf O Hf O O O Hf O O O O O O Hf O O O O O Y O Y Li O O O O Li O O O O Y O Y Y Y", "tags": "010010111110011101101110100110101000000001110010011010100001000001101110212112121222212221121112211222222211111112221111121121121212121222221211111111111111111111", "positions_angstrom": [[6.782, 2.084, 7.534], [6.817, 6.721, 9.857], [2.41, 1.189, 8.331], [6.141, 0.869, 5.294], [4.631, 9.837, 11.599], [6.708, 7.78, 6.563], [4.01, 6.116, 14.006], [10.264, 2.156, 11.026], [9.539, 4.57, 9.463], [5.506, 7.133, 10.63], [0.123, 3.577, 10.182], [4.824, 8.987, 5.415], [7.979, 6.825, 6.981], [8.163, 3.744, 9.214], [4.4, 6.167, 10.031], [8.534, 8.298, 11.053], [10.348, 5.186, 8.216], [2.289, 0.454, 9.804], [8.365, 7.215, 9.906], [9.706, 1.882, 7.937], [3.616, 0.368, 10.77], [8.933, 6.353, 13.878], [9.228, 5.871, 10.398], [5.014, 4.557, 7.731], [3.29, 9.727, 14.333], [10.426, 5.354, 6.601], [1.465, 5.712, 6.149], [6.487, 3.11, 14.96], [2.04, 9.398, 9.426], [2.702, 5.34, 8.426], [5.436, 3.128, 13.72], [10.083, 3.88, 6.044], [1.634, 4.195, 18.669], [9.359, 0.531, 8.771], [7.016, 2.098, 5.921], [4.957, 0.007, 6.022], [5.346, 5.989, 5.473], [6.513, 0.741, 8.391], [1.21, 9.049, 8.054], [5.143, 7.518, 6.082], [9.977, 2.309, 6.39], [5.782, 6.979, 12.248], [1.316, 1.44, 10.592], [7.774, 7.224, 17.29], [9.336, 6.486, 6.105], [7.905, 10.429, 8.41], [9.358, 1.543, 20.001], [2.366, 6.455, 7.3], [0.948, 1.643, 6.055], [8.668, 0.227, 16.919], [6.493, 1.557, 9.87], [7.331, 5.355, 7.17], [5.553, 4.062, 15.917], [8.602, 1.874, 5.581], [3.77, 3.577, 9.902], [1.222, 7.476, 7.845], [6.362, 3.542, 5.521], [3.753, 7.246, 6.945], [2.174, 0.802, 6.735], [4.85, 7.401, 13.564], [5.979, 4.816, 6.451], [10.334, 9.829, 8.33], [5.356, 10.391, 7.62], [4.13, 4.898, 9.048], [1.809, 9.721, 6.707], [3.962, 8.818, 12.893], [7.35, 2.957, 10.415], [3.577, 0.885, 5.915], [9.446, 0.919, 10.311], [6.227, 3.788, 11.147], [9.522, 9.997, 15.655], [8.545, 7.534, 8.3], [7.683, 5.609, 21.879], [3.157, 5.035, 16.437], [2.431, 6.728, 22.176], [0.307, 2.242, 17.488], [6.92, 5.044, 19.068], [9.433, 1.476, 22.177], [5.795, 7.258, 19.958], [7.681, 8.135, 21.687], [10.379, 8.701, 15.989], [4.181, 4.144, 23.276], [4.173, 2.888, 21.693], [5.932, 8.101, 23.639], [2.431, 1.479, 22.177], [7.931, 2.51, 18.003], [5.933, 6.727, 22.171], [4.18, 9.393, 23.274], [2.434, 5.294, 23.706], [2.124, 0.095, 13.682], [5.572, 0.362, 12.308], [0.678, 8.134, 21.69], [7.671, 7.305, 19.187], [1.406, 1.924, 14.064], [4.388, 1.164, 19.18], [5.934, 5.292, 23.699], [0.679, 2.885, 21.695], [8.331, 9.218, 19.297], [9.095, 2.456, 16.263], [5.932, 1.477, 22.176], [9.432, 2.849, 23.647], [2.429, 8.101, 23.645], [5.931, 0.041, 23.702], [2.432, 0.043, 23.703], [4.181, 0.362, 21.884], [7.681, 2.885, 21.692], [9.669, 4.506, 16.911], [1.173, 4.08, 16.573], [7.995, 3.553, 19.69], [0.686, 2.498, 19.443], [2.394, 6.949, 16.376], [7.006, 1.691, 15.506], [4.416, 0.088, 15.018], [0.681, 9.39, 23.274], [7.682, 9.389, 23.273], [9.432, 0.04, 23.704], [5.954, 8.094, 14.49], [2.484, 2.801, 15.556], [6.208, 1.494, 20.058], [7.705, 0.5, 18.777], [9.5, 6.84, 20.007], [7.682, 0.36, 21.885], [3.963, 7.967, 19.516], [3.812, 4.12, 14.622], [9.431, 8.098, 23.642], [0.698, 5.81, 19.453], [3.622, 9.772, 19.029], [7.683, 4.143, 23.272], [4.342, 2.815, 18.234], [9.431, 5.292, 23.701], [2.391, 1.575, 19.994], [0.682, 4.141, 23.279], [2.905, 3.11, 13.078], [5.931, 2.852, 23.644], [7.962, 3.764, 14.775], [0.682, 0.358, 21.884], [0.684, 5.607, 21.886], [2.43, 2.852, 23.649], [9.434, 6.726, 22.172], [4.173, 8.137, 21.69], [5.948, 0.122, 17.903], [4.181, 5.611, 21.885], [2.383, 6.764, 20.091], [0.899, 6.802, 17.76], [7.893, 8.028, 13.129], [0.05, 3.324, 14.9], [6.336, 10.098, 15.766], [10.057, 8.858, 20.132], [3.951, 7.008, 17.768], [0.18, 2.443, 12.561], [1.072, 5.804, 15.356], [8.592, 2.82, 11.518], [1.951, 3.307, 9.496], [5.102, 8.715, 10.522], [2.901, 8.431, 15.181], [8.301, 9.551, 14.632], [9.844, 4.19, 19.804], [9.35, 4.269, 13.253], [10.224, 0.877, 15.104], [4.624, 2.46, 11.691], [4.944, 4.79, 17.888], [9.511, 6.616, 16.077]]}, "structure_after_r2SCAN": {"cell_angstrom": [10.5, 10.5, 29.0], "elements": "O O O O Si O O Si Si Si O O Si O O O O Si Si O O O O O Si Si O Si O O O O O Si Si Si O Si Si Si Si O O O O O O Si O O O O O O O O O O Si Si Si O O Si O O Si O O O Si O O O Hf O O Hf O O O Hf O O Hf O Hf Hf O O O O Hf Hf Hf O O O Hf Hf O O O O O O O Hf Hf Hf Hf O O Hf Hf O O O O Hf O O Hf Hf O Hf O Hf O O O Hf O O O O O O Hf O O O O O Y O Y Li O O O O Li O O O O Y O Y Y Y", "tags": "010010111110011101101110100110101000000001110010011010100001000001101110212112121222212221121112211222222211111112221111121121121212121222221211111111111111111111", "positions_angstrom": [[6.782, 2.084, 7.534], [6.816, 6.736, 9.843], [2.41, 1.189, 8.331], [6.141, 0.869, 5.294], [4.651, 9.852, 11.576], [6.708, 7.78, 6.563], [4.04, 6.172, 13.998], [10.244, 2.171, 11.029], [9.532, 4.576, 9.462], [5.507, 7.147, 10.62], [0.117, 3.584, 10.174], [4.824, 8.987, 5.415], [7.979, 6.825, 6.981], [8.16, 3.75, 9.205], [4.405, 6.175, 10.019], [8.535, 8.316, 11.037], [10.348, 5.186, 8.216], [2.286, 0.461, 9.808], [8.363, 7.225, 9.905], [9.706, 1.882, 7.937], [3.61, 0.374, 10.769], [8.946, 6.414, 13.864], [9.218, 5.878, 10.392], [5.014, 4.557, 7.731], [3.353, 9.796, 14.319], [10.426, 5.354, 6.601], [1.465, 5.712, 6.149], [6.504, 3.134, 14.954], [2.033, 9.403, 9.428], [2.702, 5.34, 8.426], [5.437, 3.119, 13.729], [10.083, 3.88, 6.044], [1.681, 4.299, 18.661], [9.359, 0.531, 8.771], [7.016, 2.098, 5.921], [4.957, 0.007, 6.022], [5.346, 5.989, 5.473], [6.513, 0.741, 8.391], [1.21, 9.049, 8.054], [5.143, 7.518, 6.082], [9.977, 2.309, 6.39], [5.8, 7.016, 12.232], [1.315, 1.461, 10.582], [7.838, 7.394, 17.271], [9.336, 6.486, 6.105], [7.905, 10.429, 8.41], [9.415, 1.679, 19.979], [2.366, 6.455, 7.3], [0.948, 1.643, 6.055], [8.741, 0.314, 16.931], [6.497, 1.563, 9.861], [7.331, 5.355, 7.17], [5.596, 4.135, 15.89], [8.602, 1.874, 5.581], [3.773, 3.578, 9.9], [1.222, 7.476, 7.845], [6.362, 3.542, 5.521], [3.753, 7.246, 6.945], [2.174, 0.802, 6.735], [4.887, 7.448, 13.554], [5.979, 4.816, 6.451], [10.334, 9.829, 8.33], [5.356, 10.391, 7.62], [4.13, 4.898, 9.048], [1.809, 9.721, 6.707], [4.005, 8.861, 12.886], [7.347, 2.966, 10.409], [3.577, 0.885, 5.915], [9.455, 0.911, 10.314], [6.225, 3.802, 11.132], [9.588, 10.062, 15.681], [8.545, 7.534, 8.3], [7.753, 5.773, 21.853], [3.192, 5.115, 16.417], [2.501, 6.892, 22.15], [0.345, 2.353, 17.472], [6.958, 5.165, 19.036], [9.503, 1.64, 22.151], [5.867, 7.414, 19.925], [7.751, 8.299, 21.661], [10.469, 8.783, 16.012], [4.251, 4.308, 23.25], [4.243, 3.052, 21.666], [6.001, 8.265, 23.612], [2.501, 1.643, 22.151], [7.983, 2.616, 17.977], [6.003, 6.891, 22.144], [4.25, 9.558, 23.247], [2.504, 5.458, 23.679], [2.224, 0.193, 13.64], [5.607, 0.382, 12.257], [0.748, 8.298, 21.663], [7.738, 7.447, 19.167], [1.436, 1.99, 14.06], [4.442, 1.268, 19.172], [6.004, 5.457, 23.673], [0.749, 3.049, 21.668], [8.41, 9.348, 19.29], [9.135, 2.524, 16.254], [6.002, 1.641, 22.149], [9.502, 3.013, 23.621], [2.499, 8.265, 23.619], [6.001, 0.205, 23.676], [2.502, 0.207, 23.677], [4.251, 0.526, 21.857], [7.751, 3.049, 21.665], [9.688, 4.603, 16.858], [1.201, 4.178, 16.563], [8.039, 3.678, 19.656], [0.738, 2.621, 19.427], [2.424, 7.033, 16.357], [7.021, 1.732, 15.536], [4.499, 0.112, 15.024], [0.751, 9.554, 23.248], [7.752, 9.553, 23.246], [9.502, 0.204, 23.678], [6.0, 8.126, 14.478], [2.505, 2.877, 15.548], [6.276, 1.66, 20.026], [7.765, 0.622, 18.789], [9.569, 6.974, 19.974], [7.752, 0.524, 21.859], [4.024, 8.088, 19.483], [3.838, 4.174, 14.619], [9.501, 8.262, 23.616], [0.759, 5.923, 19.454], [3.65, 9.886, 18.996], [7.753, 4.307, 23.246], [4.384, 2.888, 18.182], [9.501, 5.456, 23.675], [2.453, 1.711, 19.972], [0.752, 4.306, 23.252], [2.916, 3.18, 13.067], [6.0, 3.016, 23.617], [7.977, 3.78, 14.716], [0.752, 0.522, 21.858], [0.754, 5.771, 21.859], [2.5, 3.016, 23.623], [9.504, 6.89, 22.146], [4.243, 8.301, 21.663], [6.017, 0.179, 17.934], [4.251, 5.775, 21.858], [2.443, 6.905, 20.063], [0.928, 6.841, 17.727], [7.934, 8.106, 13.133], [0.092, 3.402, 14.876], [6.401, 10.119, 15.82], [10.15, 8.978, 20.076], [3.985, 7.104, 17.744], [0.188, 2.46, 12.553], [1.113, 5.891, 15.321], [8.596, 2.829, 11.502], [1.952, 3.32, 9.58], [5.088, 8.725, 10.491], [2.91, 8.511, 15.148], [8.361, 9.58, 14.676], [9.882, 4.319, 19.774], [9.393, 4.335, 13.253], [10.282, 0.933, 15.097], [4.632, 2.472, 11.708], [4.976, 4.875, 17.869], [9.546, 6.709, 16.055]]}, "run_times": ["melt and quench of 2 cells with the learned potential PET-MAD, 64 runs (162 atoms): 1,920 to 5,790 s each on 4 vCPUs (AMD EPYC, Intel Xeon).", "r²SCAN relaxation, 128 runs (162 atoms): 92 to 1,271 s each on 16 vCPUs (AMD EPYC, Intel Xeon).", "HSE06 single point, 4 runs (162 atoms): 438 to 804 s each on 16 vCPUs (AMD EPYC, Intel Xeon)."]}